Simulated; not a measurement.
{"title": "On amorphous AlOF, TiCl₄ hands one Cl to one Al atom, and leaves with one of the surface's halogen atoms", "sort": "barrier of a ligand exchange", "process": "A model of a step in thermal atomic layer etching. Materials and reagents are varied systematically, so this pair needn't be a known or workable etch.", "equation": "F* + TiCl₄ → Cl* + TiFCl₃", "notation": "A star marks what is bound to the surface. Each gas is the one written molecule, though some would condense or form dimers, as those of Al and Ga do strongly.", "surface": "amorphous AlOF. The reacting atom is one of the top Al atoms, chosen for its bonds to F. It starts with 4 F and 2 O as neighbours, of which 1 F is terminal. Only paths that hand the ligand to that atom were searched. A deeper search found a form 0.21 eV lower in r²SCAN+rVV10, from which no path was sought.", "series": [{"series": "On fluorides and fluorinated surfaces, TiCl₄ hands one Cl to a metal atom, and leaves with one of the surface's halogen atoms", "what_changes": "the surface", "here": "amorphous AlOF"}, {"series": "On amorphous AlOF, a reagent hands one Cl to one Al atom, and leaves with one of the surface's halogen atoms", "what_changes": "the reagent", "here": "TiCl₄"}, {"series": "On amorphous AlOF, MCl₄ hands one Cl to one Al atom, and leaves with one of the surface's halogen atoms", "what_changes": "the central atom M", "here": "Ti"}], "method": {"slab": "The slab is the lowest of 16 melts that were quenched within about 25 ps by the learned potential PET-MAD with D3(BJ). Both its sides were relaxed in r²SCAN+rVV10 before its lowest atoms were held. For this record DFT relaxed all but the 50 held atoms of the slab's 108 (Al₃₆O₃₆F₃₆), in a periodic cell of 11.80 by 11.80 Å at 90° (1.39 nm²) that is 27.5 Å high.", "dft": "Plane-wave PAW DFT, with a cutoff of 570 eV (around which the plane waves fade out), the Γ point alone, Gaussian smearing of 0.02 eV and a dipole correction. Each gas is one molecule in a box, at the same cutoff. Structures were converged on r²SCAN+rVV10's own forces, to 0.03 eV/Å unless a doubt says otherwise, by our optimiser, in which a learned potential only chooses the next point. Each energy is then a single point with a search for lower electronic states, magnetic ones included. The values in HSE06-D3(BJ), rev-vdW-DF2, RPBE and ωB97M-V are such single points on r²SCAN+rVV10's structures, and not those methods' own minima or saddles. RPBE has no dispersion term, so can put a state that dispersion binds, as it does a large adsorbed molecule, far too high.", "search": "Paths were searched with the potential PET-MAD (PET-MAD-S 1.6, learned from r²SCAN without spin), with D3(BJ) added. From 60 choices of reacting atoms it relaxed 194 poses with the bonds half made, tried to climb from 35 of them to saddles, and drove the bonds from 20 other starts, and found 26 paths, repeats included. The choices were of these sorts: Ti goes to a terminal F of the same Al atom; Ti goes to a bridging F of the same Al atom; Ti goes to a terminal F that isn't bonded to that Al atom; Ti goes to a bridging F that isn't bonded to that Al atom. 4 of the lowest paths were then tried in DFT. The record gives one that runs downhill from the gas if there is one, and otherwise the lowest, preferring those without side reactions. Each saddle has a negative curvature in DFT, and was followed down on both sides. A lower path, or another reaction altogether, may exist. Any barrier between the gas and the path's start wasn't searched for in DFT. Where a path's products lie above its saddle, it was ranked mostly by their energy in the potential. The potential also searched for deeper bound states, from about 30 starts in which the ligand had already passed. By the potential, none was deep enough for its rise to the products to exceed the path's largest.", "zero_point_terms": "They are harmonic, from the vibrations of 14 atoms at and around the reacting bonds, with all the others held.", "warnings": "The optimiser's points go through the program's interface for dynamics, which can warn of a trajectory's energy whenever the search jumps to an unrelated structure. A real change of electronic state at a given structure shows against its single point, and is then listed as a doubt."}, "known_errors": ["This sort missed our check against the temperatures at which chlorosilanes begin to exchange Cl for F on fluoride powders, which tests only an order. Over 14 cases, the path's highest point over the free reagent in r²SCAN+rVV10 put 16 of 22 like pairs (73%) in the measured order, where the mark was 75% and chance gives 50%. No other reagent or sort of surface was tested. Si(CH₃)₄, which doesn't react, lay above SiCl₄ on 5 of the 5 fluorides that have both values, where the mark was 5 of 6. No single step's measured barrier was found.", "A search with twice the effort and another seed led DFT to a highest saddle or a product over 0.1 eV lower in 8 of 28 repeated cases (by up to 1.19 eV), and to another sort of outcome in 3. On bare oxides alone, it found a lower one in 4 of 7. A finer k-mesh changed 14 cases' energies by 0.003 eV on average (0.4% of their mean size), and by at most 0.01.", "Molecules and crystals passed our check of the changes between like cases, against measured or tabulated enthalpies, which include the vibrations that these energies lack. r²SCAN+rVV10's mean errors, with their shares of the enthalpies' mean size, were 0.17 eV (5%) for 19 sublimations of halides, 0.10 eV (9%) for 13 gaseous dimers and adducts, 0.31 eV (33%) for 9 gas reactions that each exchange two to four F for Cl (half of it from InF₃ alone) and 0.33 eV (35%) for 4 reactions that form gaseous acetylacetonates. In the first two groups its values mostly lie above the enthalpies. On r²SCAN+rVV10's structures the four shares were 4, 8, 50 and 52% in HSE06-D3(BJ); 11, 10, 39 and 46% in rev-vdW-DF2; 43, 42, 41 and 53% in RPBE; 4, 5, 35 and 24% in ωB97M-V.", "Energies are electronic ones, extrapolated to no smearing, with no zero-point, thermal or entropy terms and no spin–orbit coupling. They hold for this slab and coverage, and the slab's size wasn't varied for this case."], "doubts": ["An amorphous surface has many unlike sites, and this is one site of one small model.", "Some of these results are doubtful; see the notes after them."], "reacting_bonds": {"site_and_mechanism": "Ti goes to a terminal F that isn't bonded to that Al atom", "bonds_to_form": ["Cl111–Al1", "Ti109–F56"], "bonds_to_break": ["Ti109–Cl111"]}, "outcome": "One saddle was found on the path. The step's largest rise is from the adsorbed complex to the products apart.", "values": [{"quantity": "barrier", "definition": "The energy of the saddle less that of the adsorbed complex. The path itself starts 0.25 eV above the latter, and no barrier between those two was calculated.", "eV": {"r²SCAN+rVV10": 1.62, "HSE06-D3(BJ)": 1.74, "rev-vdW-DF2": 1.67, "RPBE": 2.02, "ωB97M-V": 1.58}, "agreement": "The slab's 4 methods with dispersion span 0.16 eV, or 10% of r²SCAN+rVV10's value.", "zero_point_term_to_add_eV": {"r²SCAN+rVV10": 0.0}}, {"quantity": "saddle's energy from the gas", "definition": "The energy of the saddle less that of the reactants apart. It's negative where the saddle lies below the gas's level.", "eV": {"r²SCAN+rVV10": 0.09, "HSE06-D3(BJ)": 0.09, "rev-vdW-DF2": 0.43, "RPBE": 1.93, "ωB97M-V": 0.04}, "agreement": "The slab's 4 methods with dispersion agree on the sign, and span 0.39 eV. RPBE, without dispersion, has the same sign as r²SCAN+rVV10.", "zero_point_term_to_add_eV": {"r²SCAN+rVV10": 0.04}}, {"quantity": "reverse barrier", "definition": "The energy of the saddle less that of the path's end.", "eV": {"r²SCAN+rVV10": 0.65, "HSE06-D3(BJ)": 0.74, "rev-vdW-DF2": 0.65, "RPBE": 0.86, "ωB97M-V": 0.6}, "agreement": "The slab's 4 methods with dispersion span 0.14 eV, or 22% of r²SCAN+rVV10's value.", "zero_point_term_to_add_eV": {"r²SCAN+rVV10": -0.01}}, {"quantity": "largest rise", "definition": "Each method's own largest rise from one state to a later one, between the reactants and the products, among the states that it calculated. In r²SCAN+rVV10 it's from the adsorbed complex to the products apart.", "eV": {"r²SCAN+rVV10": 2.68, "HSE06-D3(BJ)": 2.79, "rev-vdW-DF2": 2.32, "RPBE": 2.02, "ωB97M-V": 2.62}, "agreement": "The slab's 4 methods with dispersion span 0.47 eV, or 18% of r²SCAN+rVV10's value.", "zero_point_term_to_add_eV": {"r²SCAN+rVV10": -0.06}}, {"quantity": "adsorption energy", "definition": "The energy of the adsorbed complex less that of the reactants apart. It's negative where the gas binds. That state is a chemically bound adduct, with Ti109–O104 formed. Only places near the reacting sites were searched.", "eV": {"r²SCAN+rVV10": -1.53, "HSE06-D3(BJ)": -1.65, "rev-vdW-DF2": -1.24, "RPBE": -0.09, "ωB97M-V": -1.54}, "agreement": "The slab's 4 methods with dispersion agree on the sign, and span 0.41 eV, or 27% of r²SCAN+rVV10's value. RPBE, without dispersion, has the same sign as r²SCAN+rVV10.", "zero_point_term_to_add_eV": {"r²SCAN+rVV10": 0.04}}, {"quantity": "reaction energy", "definition": "The energy of the products apart less that of the reactants apart. It's negative where the step releases energy. The surface after was relaxed from this path's end, and may not be in its lowest form.", "eV": {"r²SCAN+rVV10": 1.15, "HSE06-D3(BJ)": 1.14, "rev-vdW-DF2": 1.07, "RPBE": 1.16, "ωB97M-V": 1.08}, "agreement": "The slab's 4 methods with dispersion agree on the sign, and span 0.08 eV, or 7% of r²SCAN+rVV10's value. RPBE, without dispersion, has the same sign as r²SCAN+rVV10.", "zero_point_term_to_add_eV": {"r²SCAN+rVV10": -0.03}}, {"quantity": "reaction energy before anything leaves", "definition": "The energy of the path's end less that of the reactants apart.", "eV": {"r²SCAN+rVV10": -0.56, "HSE06-D3(BJ)": -0.65, "rev-vdW-DF2": -0.22, "RPBE": 1.07, "ωB97M-V": -0.55}, "agreement": "The slab's 4 methods with dispersion agree on the sign, and span 0.43 eV, or 77% of r²SCAN+rVV10's value. RPBE, without dispersion, has the opposite sign to r²SCAN+rVV10.", "zero_point_term_to_add_eV": {"r²SCAN+rVV10": 0.04}}, {"quantity": "desorption energy of what leaves", "definition": "The energy of the products apart less that of the path's end. It includes the surface's relaxation afterwards, and no barrier to it was searched for.", "eV": {"r²SCAN+rVV10": 1.72, "HSE06-D3(BJ)": 1.79, "rev-vdW-DF2": 1.29, "RPBE": 0.09, "ωB97M-V": 1.64}, "agreement": "The slab's 4 methods with dispersion agree on the sign, and span 0.50 eV, or 29% of r²SCAN+rVV10's value. RPBE, without dispersion, has the same sign as r²SCAN+rVV10.", "zero_point_term_to_add_eV": {"r²SCAN+rVV10": -0.07}}, {"quantity": "reaction energy once the surface has settled", "definition": "The same equation's energy, with the surface after in the lowest form that a separate search found for the ligand on that atom. It was relaxed by DFT, at a cutoff of 570 eV throughout, and no path to it was calculated. This record's doubts don't cover that form. It counts from the lower form of the starting surface, and not from the path's own. In that form, 1 of the surface's own O has changed site. That state's energy includes this, on which the methods can differ much. Any moves count from a rebuilt surface, 0.21 eV below the prepared one in r²SCAN+rVV10, in which the Al atom has 4 F and 2 O as neighbours. An O and an F have also traded sites about 5 Å from that atom, which gives 0.05 eV of that gain.", "eV": {"r²SCAN+rVV10": 0.07, "rev-vdW-DF2": 0.12, "RPBE": 0.15, "HSE06-D3(BJ)": 0.04, "ωB97M-V": 0.04}, "agreement": "The slab's 4 methods with dispersion agree on the sign, and span 0.08 eV. RPBE, without dispersion, has the same sign as r²SCAN+rVV10."}], "rate_constants": {"about": "log₁₀ of rates in s⁻¹ over one saddle at one site, by harmonic transition-state theory. Each takes its method's energies, and r²SCAN+rVV10's quantum vibrations of the atoms that the zero-point terms cover, with those under 50 cm⁻¹ raised to that. The spread is that of the methods with dispersion. It isn't the whole error, since tunnelling, other paths, anharmonic motion and the other atoms' entropy are left out. None is given where a barrier is too low for the theory, or from a molecule that the method binds by under 3kT. They haven't been checked against measurements, and aren't rates of growth or etching.", "tables": [{"of": "From the gas over the saddle. It's for a free site and an ideal gas at 1 Torr, and holds while adsorbed molecules mostly desorb again. None is given where they would mostly fill the site. The products lie above this saddle, so the whole step can be far slower.", "rates": [{"celsius": 250, "log10_per_second": {"r²SCAN+rVV10": null, "HSE06-D3(BJ)": null, "rev-vdW-DF2": -5.2, "RPBE": -19.7, "ωB97M-V": null}}, {"celsius": 350, "log10_per_second": {"r²SCAN+rVV10": -1.7, "HSE06-D3(BJ)": null, "rev-vdW-DF2": -4.4, "RPBE": -16.5, "ωB97M-V": -1.3}}]}, {"of": "From the adsorbed complex over the saddle. The molecule can desorb instead, so this doesn't rank gases by how readily they react. The products lie above this saddle, so the whole step can be far slower.", "rates": [{"celsius": 150, "log10_per_second": {"r²SCAN+rVV10": -7.2, "HSE06-D3(BJ)": -8.6, "rev-vdW-DF2": -7.8, "RPBE": null, "ωB97M-V": -6.8}, "spread_in_decades": 1.8}, {"celsius": 250, "log10_per_second": {"r²SCAN+rVV10": -3.5, "HSE06-D3(BJ)": -4.7, "rev-vdW-DF2": -4.1, "RPBE": null, "ωB97M-V": -3.2}, "spread_in_decades": 1.5}, {"celsius": 350, "log10_per_second": {"r²SCAN+rVV10": -1.1, "HSE06-D3(BJ)": -2.0, "rev-vdW-DF2": -1.5, "RPBE": null, "ωB97M-V": -0.8}, "spread_in_decades": 1.2}]}, {"of": "Backwards from the path's end over the saddle. The molecule can desorb instead, so this doesn't rank gases by how readily they react.", "rates": [{"celsius": 150, "log10_per_second": {"r²SCAN+rVV10": 4.5, "HSE06-D3(BJ)": 3.5, "rev-vdW-DF2": 4.6, "RPBE": null, "ωB97M-V": 5.1}, "spread_in_decades": 1.6}, {"celsius": 250, "log10_per_second": {"r²SCAN+rVV10": 6.0, "HSE06-D3(BJ)": 5.1, "rev-vdW-DF2": 6.0, "RPBE": null, "ωB97M-V": 6.5}, "spread_in_decades": 1.4}, {"celsius": 350, "log10_per_second": {"r²SCAN+rVV10": 7.0, "HSE06-D3(BJ)": 6.3, "rev-vdW-DF2": 7.0, "RPBE": null, "ωB97M-V": 7.4}, "spread_in_decades": 1.1}]}]}, "notes": ["The potential also found a route to the products apart with no saddle, whose top it puts at +0.1 eV, so the gas may be able to leave without crossing this one.", "The bond Ti109–F56 is already made at the path's start, so the reagent is chemically bound there, and any barrier to that bond's forming is unknown."], "states": {"about": "All of these are r²SCAN+rVV10's, unless a key names another method. An atom's number is its place in the cell, and a bonded neighbour is any atom within about 1.3 times the sum of the covalent radii, which at a saddle can be a mere contact. Energies count from the surface before the step, with any arriving gas far away. An imaginary wavenumber is from DFT's curvature along a direction that the optimiser's model gave, so its size is a lower limit. A slab's gap and edges are those of the whole thin slab at its k-points, surface states and underside included, so they aren't the material's own. Where a molecule has no bound empty level, its LUMO is a state of its box. The dipole is the whole cell's, and is positive where its positive end is on top.", "in_order": [{"state": "the surface before the step", "is": "a minimum", "bonded_neighbours_Å": {"Al1": "F51 1.69, F59 1.93, F38 1.98, F57 2.08, O92 1.82, O83 1.91", "F56": "Al30 1.64"}, "bader_charges_e": {"Al1": 2.63, "F56": -0.87}, "gap_eV": {"r²SCAN+rVV10": 4.65, "HSE06-D3(BJ)": 5.74}, "band_edges_from_the_vacuum_eV": {"r²SCAN+rVV10": {"highest_filled": -7.95, "lowest_empty": -3.31}, "HSE06-D3(BJ)": {"highest_filled": -8.81, "lowest_empty": -3.07}}, "dipole_e_Å": -0.02}, {"state": "the arriving gas", "is": "a molecule of TiCl₄", "lengths_Å": {"Ti109–Cl111": 2.17}, "bonded_neighbours_Å": {"Ti109": "Cl110 2.17, Cl113 2.17, Cl112 2.17, Cl111 2.17", "Cl111": "Ti109 2.17"}, "bader_charges_e": {"Ti109": 2.03, "Cl111": -0.51}, "homo_lumo_gap_eV": {"r²SCAN+rVV10": 4.07, "HSE06-D3(BJ)": 5.11}}, {"state": "the adsorbed complex", "is": "a minimum off the path, the lowest that was found with the gas whole, which may lie at another site", "energy_eV": -1.53, "lengths_Å": {"Ti109–Cl111": 2.42, "Ti109–O104": 1.98, "Cl111–Al17": 2.35}, "bonded_neighbours_Å": {"Al17": "O81 1.81, O86 1.82, O91 1.85, O104 1.89, Cl111 2.35", "O104": "Al17 1.89, Al35 1.90, Al3 1.97, Ti109 1.98", "Ti109": "O104 1.98, Cl110 2.15, Cl112 2.16, Cl113 2.36, Cl111 2.42", "Cl111": "Al17 2.35, Ti109 2.42"}, "bader_charges_e": {"Al17": 2.58, "O104": -1.59, "Ti109": 2.1, "Cl111": -0.68, "sum over the atoms from the gas": -0.1}, "gap_eV": {"r²SCAN+rVV10": 2.25, "HSE06-D3(BJ)": 3.57}, "dipole_e_Å": 0.23, "other_bonds_since_the_reactants": "Al17–Cl111, Al35–Cl113 and O104–Ti109 formed"}, {"state": "the path's start", "is": "a minimum", "energy_eV": -1.28, "lengths_Å": {"Cl111–Al1": 3.88, "Ti109–F56": 2.09, "Ti109–Cl111": 2.21}, "other_bonds_since_the_reactants": "Al29–Cl113 and F51–Ti109 formed"}, {"state": "the saddle", "is": "a saddle", "energy_eV": 0.09, "lengths_Å": {"Cl111–Al1": 2.36, "Ti109–F56": 2.1, "Ti109–Cl111": 3.12}, "angles_deg": {"Ti109–Cl111–Al1": 78, "Cl111–Ti109–F56": 104}, "imaginary_wavenumber_per_cm": 58, "bonded_neighbours_Å": {"Al1": "O92 1.79, O83 1.86, F51 1.82, F38 1.90, F59 1.98, Cl111 2.36", "F56": "Al30 1.73, Ti109 2.10", "Ti109": "F51 2.02, F56 2.10, Cl110 2.16, Cl112 2.18, Cl113 2.19", "Cl111": "Al1 2.36, Al3 2.52"}, "bader_charges_e": {"Al1": 2.61, "F56": -0.84, "Ti109": 2.14, "Cl111": -0.81}, "gap_eV": {"r²SCAN+rVV10": 2.09, "HSE06-D3(BJ)": 3.42}, "dipole_e_Å": 0.35, "other_bonds_since_the_reactants": "Al3–Cl111 and F51–Ti109 formed, and Al1–F57 parted"}, {"state": "the path's end", "is": "a minimum", "energy_eV": -0.56, "lengths_Å": {"Cl111–Al1": 2.51, "Ti109–F56": 2.02, "Ti109–Cl111": 3.75}, "bonded_neighbours_Å": {"Al1": "F51 1.78, F38 1.88, F59 1.94, O92 1.79, O83 1.86, Cl111 2.51", "F56": "Al30 1.74, Ti109 2.02", "Ti109": "F56 2.02, F51 2.06, Cl110 2.15, Cl113 2.16, Cl112 2.19", "Cl111": "Al3 2.20, Al1 2.51"}, "bader_charges_e": {"Al1": 2.62, "F56": -0.82, "Ti109": 2.13, "Cl111": -0.82}, "gap_eV": {"r²SCAN+rVV10": 2.22, "HSE06-D3(BJ)": 3.54}, "dipole_e_Å": 0.31, "other_bonds_since_the_reactants": "Al3–Cl111, Al17–F57 and F51–Ti109 formed, and Al1–F57 and Al3–F57 parted"}, {"state": "the surface after the step", "is": "a minimum", "lengths_Å": {"Cl111–Al1": 2.45}, "bonded_neighbours_Å": {"Al1": "O83 1.84, O92 1.84, F38 1.90, F59 1.94, F51 1.97, Cl111 2.45", "Cl111": "Al3 2.26, Al1 2.45"}, "bader_charges_e": {"Al1": 2.62, "Cl111": -0.82}, "gap_eV": {"r²SCAN+rVV10": 4.55, "HSE06-D3(BJ)": 5.59}, "band_edges_from_the_vacuum_eV": {"r²SCAN+rVV10": {"highest_filled": -7.69, "lowest_empty": -3.14}, "HSE06-D3(BJ)": {"highest_filled": -8.54, "lowest_empty": -2.95}}, "dipole_e_Å": 0.21, "other_bonds_since_the_reactants": "Al3–Cl111, Al17–F57 and Al30–F51 formed, and Al1–F57 and Al3–F57 parted"}, {"state": "the leaving gas", "is": "a molecule of TiCl₃F", "lengths_Å": {"Ti109–F56": 1.74}, "bonded_neighbours_Å": {"F56": "Ti109 1.74", "Ti109": "F56 1.74, Cl110 2.18, Cl112 2.18, Cl113 2.18"}, "bader_charges_e": {"F56": -0.59, "Ti109": 2.13}, "homo_lumo_gap_eV": {"r²SCAN+rVV10": 4.17, "HSE06-D3(BJ)": 5.21}}]}, "structures": {"about": "Positions in Å of the reacting groups and the atoms that hold them, with the vacuum along +z. The minima and saddles are r²SCAN+rVV10's. The slab is periodic in its plane, so two bonded atoms may be printed a cell apart.", "the path's start": "Al1 8.31 4.51 13.30; Al3 8.16 7.29 13.64; Al29 10.56 0.34 13.06; Al30 7.37 0.38 14.11; F38 10.21 4.67 13.17; F51 8.52 3.16 14.35; F56 7.65 1.16 15.60; F57 8.63 5.94 14.65; F59 6.51 4.75 13.92; O83 7.51 3.69 11.78; O92 8.22 5.98 12.29; Ti109 8.88 2.65 16.40; Cl110 9.16 1.50 18.23; Cl111 7.06 3.78 16.90; Cl112 10.38 4.23 16.63; Cl113 10.58 1.27 15.20", "the saddle": "Al1 8.32 4.38 13.25; Al3 8.41 7.27 13.74; Al29 10.61 0.20 12.86; Al30 7.42 0.36 14.08; F38 10.20 4.58 13.16; F51 8.76 2.82 14.08; F56 7.69 1.26 15.53; F57 10.11 7.14 14.08; F59 6.41 4.54 13.75; O83 7.56 3.67 11.71; O92 8.28 5.95 12.39; Ti109 9.35 2.48 15.98; Cl110 8.52 2.90 17.93; Cl111 8.36 5.37 15.39; Cl112 11.17 3.68 15.91; Cl113 10.42 0.58 16.17", "the path's end": "Al1 8.32 4.46 13.26; Al3 8.14 7.37 13.68; Al29 10.60 0.18 12.79; Al30 7.48 0.32 14.06; F38 10.19 4.61 13.05; F51 8.64 3.04 14.28; F56 7.71 1.23 15.52; F57 10.65 9.17 14.93; F59 6.53 4.71 13.94; O83 7.52 3.69 11.77; O92 8.19 6.00 12.36; Ti109 9.30 2.33 16.10; Cl110 8.36 3.29 17.77; Cl111 8.83 5.94 15.21; Cl112 11.15 3.45 15.78; Cl113 10.22 0.49 16.78"}, "notes_on_the_results": {"doubts": ["DFT also followed a path whose top lies 0.16 eV lower. It was passed over for a side reaction or for its product, so there may be an easier way.", "In the adsorbed complex, from which the barrier counts, the gas is bonded to Al17, Al35 and O104 and not to the reacting site. In r²SCAN+rVV10 0.25 eV of that value is its move from there to the path's start.", "This path leaves the surface 1.29 eV above its lowest form, so its reaction energy, and any rise to its products, overstate what the exchange has to cost from this start."]}, "run_times": ["search for a molecule's low forms with the learned potential OrbMol-v2, 2 runs (5 atoms): 14 to 16 s each on 8 vCPUs (AMD EPYC).", "search for the step's paths with the learned potential PET-MAD and D3(BJ) (113 atoms): 4,021 s on 16 vCPUs (AMD EPYC).", "r²SCAN+rVV10 relaxation, with the learned potential PET-MAD choosing the steps, 17 runs (108 to 113 atoms): 36 to 246 s each on 16 vCPUs (AMD EPYC, Intel Xeon, Intel Xeon 6975P-C).", "r²SCAN+rVV10 single point, with a search for lower electronic states, 20 runs (108 to 113 atoms): 51 to 262 s each on 16 vCPUs (AMD EPYC, AMD EPYC 9755, Intel Xeon).", "r²SCAN+rVV10 relaxation of a molecule in the DFT code, with the learned potential PET-MAD choosing the steps, 3 runs (5 atoms): 20 to 35 s each on 8 vCPUs (AMD EPYC).", "r²SCAN+rVV10 single point of a molecule in the DFT code, with a search for lower electronic states, 5 runs (5 atoms): 30 to 93 s each on 8 vCPUs (AMD EPYC, Intel Xeon).", "r²SCAN+rVV10 search for saddles and their ends in the DFT code, with the learned potential PET-MAD choosing the steps (113 atoms): 8,909 s on 16 vCPUs (Intel Xeon).", "rev-vdW-DF2 single point of a molecule in the DFT code, with a search for lower electronic states, 4 runs (5 atoms): 15 to 27 s each on 8 vCPUs (AMD EPYC).", "RPBE single point of a molecule in the DFT code, with a search for lower electronic states, 4 runs (5 atoms): 8 to 14 s each on 8 vCPUs (AMD EPYC).", "HSE06-D3(BJ) single point of a molecule in the DFT code, with a search for lower electronic states, 2 runs (5 atoms): 21 to 23 s each on 8 vCPUs (AMD EPYC).", "ωB97M-V single point of a molecule in the DFT code, with a search for lower electronic states, 2 runs (5 atoms): 53 to 58 s each on 8 vCPUs (AMD EPYC).", "rev-vdW-DF2 single point, with a search for lower electronic states, 3 runs (108 atoms): 51 to 81 s each on 16 vCPUs (AMD EPYC, AMD EPYC 9755, Intel Xeon).", "RPBE single point, with a search for lower electronic states, 3 runs (108 atoms): 22 to 40 s each on 16 vCPUs (AMD EPYC, AMD EPYC 9755).", "HSE06-D3(BJ) single point, with a search for lower electronic states (108 atoms): 13 s on one H200.", "ωB97M-V single point, with a search for lower electronic states (108 atoms): 27 s on one H200.", "rev-vdW-DF2 single points on 4 structures in the DFT code, with a search for lower electronic states (113 atoms): 853 s on 16 vCPUs (Intel Xeon).", "RPBE single points on 4 structures in the DFT code, with a search for lower electronic states (113 atoms): 220 s on 16 vCPUs (Intel Xeon).", "HSE06-D3(BJ) single points on 4 structures in the DFT code, with a search for lower electronic states (113 atoms): 769 s on 16 vCPUs (AMD EPYC).", "ωB97M-V single points on 4 structures in the DFT code, with a search for lower electronic states (113 atoms): 1,826 s on 16 vCPUs (AMD EPYC).", "r²SCAN+rVV10 force constants by finite differences in the DFT code, 5 runs (108 to 113 atoms): 467 to 3,449 s each on 16 vCPUs (AMD EPYC, Intel Xeon).", "r²SCAN+rVV10 force constants by finite differences in the DFT code, 2 runs (5 atoms): 84 to 97 s each on 8 vCPUs (AMD EPYC).", "search for bound states with the learned potential PET-MAD and D3(BJ) (113 atoms): 433 s on 16 vCPUs (AMD EPYC).", "search for low forms with the learned potential PET-MAD and D3(BJ), 5 runs (104 to 108 atoms): 659 to 4,035 s each on 16 vCPUs (AMD EPYC, Intel Xeon).", "search for low forms with the learned potential PET-MAD and D3(BJ) (108 atoms): 3,454 s on 32 vCPUs (AMD EPYC).", "HSE06-D3(BJ) single point, with a search for lower electronic states (108 atoms): 13 s on one H100.", "ωB97M-V single point, with a search for lower electronic states (108 atoms): 32 s on one H100.", "HSE06-D3(BJ) single point, with a search for lower electronic states (108 atoms): 182 s on 16 vCPUs (AMD EPYC).", "ωB97M-V single point, with a search for lower electronic states (108 atoms): 413 s on 16 vCPUs (AMD EPYC).", "r²SCAN+rVV10 relaxation of a molecule in the DFT code, with the learned potential OrbMol-v2 choosing the steps, 2 runs (5 atoms): 15 to 17 s each on 16 vCPUs (AMD EPYC).", "HSE06-D3(BJ) single point of a molecule in the DFT code, with a search for lower electronic states (5 atoms): 10 s on one H100.", "ωB97M-V single point of a molecule in the DFT code, with a search for lower electronic states, 2 runs (5 atoms): 13 to 16 s each on one H200.", "HSE06-D3(BJ) single point of a molecule in the DFT code, with a search for lower electronic states (5 atoms): 14 s on one H200."]}